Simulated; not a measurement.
{"formula": "C15H10N4O2", "space_group": "P-1", "property": "effective masses", "method": {"name": "r²SCAN+rVV10 without spin–orbit coupling or phonons, as the bare bands' conductivity masses, averaged over each edge's carriers at 300 K", "program": "The DFT code and BoltzTraP2 26.3.1"}, "notes": ["A carrier's mass is the harmonic mean over directions.", "The distance to the next band is the least at one k-point, among the states within 0.1 eV of the edge.", "Values are capped at 50 mₑ. A heavier mass is only rough, and the interpolation's noise can make it far too light.", "Coordinates of k are in the reciprocal axes of the conventional cell.", "The remaining notes are on the crystal's structure and ground state.", "In a crystal of molecules, the gap in r²SCAN+rVV10 was typically 35 to 45% narrower than by G₀W₀ in our tests."], "values": {"electron_mass_mₑ": 4.3, "electron_masses_by_direction_mₑ": {"at 15° from the normal to the bc plane": 2.0, "at 13° from b": 5.2, "normal to the ab plane": "over 50"}, "electron_density_of_states_mass_mₑ": 5.5, "effective_density_of_conduction_states_at_300_K_per_cm3": 3.2e+20, "conduction_bottom_at": "zone-boundary point k = (0.5, 0, 0.5)", "distance_to_the_next_conduction_band_eV": 0.41, "hole_mass_mₑ": 5.6, "hole_masses_by_direction_mₑ": {"along [1−10]": 1.9, "at 15° from [10−1]": 46, "at 16° from [111]": "over 50"}, "hole_density_of_states_mass_mₑ": 9.0, "effective_density_of_valence_states_at_300_K_per_cm3": 6.7e+20, "valence_top_at": "zone-boundary point k = (0.5, 0.5, 0)", "distance_to_the_next_valence_band_eV": 0.15}, "structure": {"cell": {"a": 6.781, "b": 7.945, "c": 11.715, "alpha": 85.59, "beta": 82.71, "gamma": 73.07}, "sites": [["C", "2i", -0.0027, 0.2457, 0.0469], ["C", "2i", 0.0473, 0.3579, 0.1171], ["C", "2i", 0.1492, 0.1698, 0.9609], ["C", "2i", 0.2408, 0.3925, 0.1025], ["C", "2i", 0.2444, 0.0948, 0.5102], ["C", "2i", 0.2637, 0.5294, 0.735], ["C", "2i", 0.2597, 0.8344, 0.6595], ["C", "2i", 0.2549, 0.9221, 0.5435], ["C", "2i", 0.25, 0.1392, 0.3925], ["C", "2i", 0.2684, 0.6285, 0.5266], ["C", "2i", 0.2659, 0.7977, 0.4636], ["C", "2i", 0.264, 0.0138, 0.3124], ["C", "2i", 0.2707, 0.8402, 0.3467], ["C", "2i", 0.3446, 0.2026, 0.9457], ["C", "2i", 0.3939, 0.3134, 0.0155], ["H", "2i", 0.1185, 0.0843, 0.902], ["H", "2i", 0.1511, 0.7819, 0.9398], ["H", "2i", 0.2326, 0.1926, 0.5722], ["H", "2i", 0.2451, 0.2732, 0.364], ["H", "2i", 0.2681, 0.053, 0.2216], ["H", "2i", 0.2775, 0.7429, 0.2852], ["H", "2i", 0.3227, 0.4005, 0.6976], ["H", "2i", 0.3638, 0.5423, 0.7975], ["H", "2i", 0.4573, 0.1388, 0.8769], ["H", "2i", 0.4566, 0.6604, 0.9975], ["O", "2i", 0.2653, 0.8914, 0.7517], ["O", "2i", 0.2769, 0.4874, 0.4911], ["N", "2i", 0.0585, 0.5418, 0.7933], ["N", "2i", 0.0607, 0.5482, 0.2442], ["N", "2i", 0.2395, 0.5102, 0.1828], ["N", "2i", 0.2615, 0.661, 0.6435]], "relaxed_in": "r²SCAN+rVV10", "starting_structure": "a measured one from the Crystallography Open Database"}, "ground_state": {"method": "r²SCAN+rVV10", "program": "dft", "energy_above_hull_meV_per_atom": 254, "magnetic_order": "none"}, "notes_on_the_results": {"notes": ["Electrons, whose edge lies at the zone-boundary point k = (0.5, 0, 0.5): 2.00 mₑ at 15° from the normal to the bc plane, 5.24 at 13° from b and 2100 normal to the ab plane, with a harmonic mean of 4.33. Their density-of-states mass, with all bands and valleys, is 5.48 mₑ. At the edge's own wavevector, the next band lies 0.86 eV higher. Among the states within 0.1 eV of the edge, that vertical distance falls to about 0.41 eV.", "Holes, whose edge lies at the zone-boundary point k = (0.5, 0.5, 0): 1.94 mₑ along [1−10], 45.8 at 15° from [10−1] and 540 at 16° from [111], with a harmonic mean of 5.58. Their density-of-states mass, with all bands and valleys, is 8.96 mₑ. At the edge's own wavevector, the next band lies 0.24 eV lower. Among the states within 0.1 eV of the edge, that vertical distance falls to about 0.15 eV.", "The remaining notes are on the crystal's structure and ground state.", "Its volume ends 6% smaller than in the measured structure from which it began. The calculation leaves out thermal and zero-point expansion."], "on_the_method": {"known_error": "We have no test on crystals of molecules or on bands as narrow as its electrons' and holes', whose masses depend strongly on the functional, and whose real carriers often hop as small polarons."}}, "run_times": {"this_property": ["r²SCAN+rVV10 single point with band energies, 5 runs (62 atoms, 18 k-points): from 11 s (bands at 1 k-point) to 70 s (bands at 320 k-points) on 16 vCPUs (Intel Xeon), summing to 3.9 min.", "BoltzTraP2, band interpolation and Boltzmann transport (62 atoms, 6 bands, 317 irreducible k-points): 4 s on 4 vCPUs (AMD EPYC).", "Together these used 62 vCPU-minutes."]}}